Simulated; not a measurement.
{"material": "amorphous Sb₃₆Ge₃₀Te₃₄", "nominal_atomic_percent": {"Ge": 30.0, "Sb": 36.0, "Te": 34.0}, "how_its_cells_were_made": "A learned potential (a NEP) cooled 6 melts of about 100 atoms (starting temperature 1200 K) at 0.7 K/ps, under 0.3 GPa, and another, PET-MAD, annealed them. VASP, in r²SCAN+rVV10 without spin, then relaxed each glass's atoms and volume at 0 K. The melts were cooled under a load, which was chosen to bring six trial glasses near their measured densities. So fast a quench leaves more disorder than a real glass has, and the composition may really crystallise or unmix.", "cells": 6, "density": {"method": "The volume that VASP's r²SCAN+rVV10 gave after the learned potential's quench.", "known_error": "It was about 4% under the measured density in 32 chalcogenide glasses and films.", "g_per_cm3": 5.74}, "thermal_conductivity": {"method": "Calculated by the harmonic theory of Allen and Feldman, in r²SCAN+rVV10 without spin, by our plane-wave PAW DFT code. That relaxed each cell's atoms again at its volume, to 0.003 eV/Å, and found its force constants by perturbation theory, at 300 eV and Γ. They were interpolated to 4×4×4 wavevectors, with the long-ranged forces of the Born charges. Those forces are left out in cells 1, 2, 4, 5 and 6, where the filled and empty levels at that k-point, which may be a defect's, lie within 0.5 eV, and the levels there are smeared by 0.05 eV. A mode's diffusivity sums its couplings to the others by the heat flux, and we gave that sum's delta function a Gaussian's standard deviation of 0.31 to 0.33 meV, which is four spacings of the lower half of the modes. The modes have Bose–Einstein statistics, and the structure is frozen at every temperature. Anharmonicity, the long free paths of sound waves, any electrons' heat and a film's interfaces are left out.", "known_error": "It usually reads low, and it failed its check on changes. For about 35 chalcogenide glasses and films at room temperature, it gave a median of about 0.75 of the measured value, and 0.6 to 1.15 for eight in ten. Most bulk selenides read about 0.7, as did Ge₂Sb₂Te₅, the best-measured film, while one laboratory's films and two Te-rich glasses mostly read high. It followed the changes among bulk Ge–Ga–Se glasses, but among like tellurides it did worse than assuming none. Other temperatures are unchecked, and many such glasses soften or crystallise below 600 K.", "numerical_tests": "In tests on about ten chalcogenide cells, another k-point moved the value at 300 K by up to 4%, and the recommended 500 eV by about 1% at most. Leaving out the Born charges' forces lowered it by 2 to 6%. VASP's force constants, with our own sum, gave 7% more in one cell. Twice the atoms moved GeSe₂'s by −1 ± 3%.", "at_300_k_w_per_m_k": 0.157, "its_standard_error_over_the_cells": 0.003, "by_cell_at_300_k_w_per_m_k": {"1": 0.172, "2": 0.156, "3": 0.149, "4": 0.154, "5": 0.157, "6": 0.154}, "thermal_diffusivity_at_300_k_mm2_per_s": 0.123, "by_temperature_w_per_m_k": {"100 K": 0.147, "150 K": 0.153, "200 K": 0.155, "250 K": 0.156, "300 K": 0.157, "400 K": 0.158, "500 K": 0.158, "600 K": 0.158}}, "minimum_thermal_conductivity": {"method": "Cahill and Pohl's formula, for comparison, with the speeds of sound from Voigt's averages of VASP's r²SCAN+rVV10 elastic constants. For those a learned potential proposed how the ions follow a strain.", "known_error": "It reads high. For about 35 chalcogenides, the value at 300 K was a median 1.3 times the measured one, and 1.1 to 2.1 for eight in ten. Such cells' Young's moduli average about 14% under the measured ones, so the speeds are probably a little low.", "longitudinal_and_transverse_speeds_km_per_s": [2.55, 1.42], "at_300_k_w_per_m_k": 0.3, "at_high_temperature_w_per_m_k": 0.3}, "thermodynamics": {"method": "Our harmonic sums over the same r²SCAN+rVV10 modes of our DFT code, at constant volume.", "known_error": "They weren't checked against measurements. They leave out anharmonicity, expansion, the glass transition and the configurational entropy.", "heat_capacity_j_per_g_k": {"100 K": 0.179, "150 K": 0.203, "200 K": 0.213, "250 K": 0.219, "300 K": 0.222, "400 K": 0.225, "500 K": 0.226, "600 K": 0.227}, "vibrational_entropy_at_300_k_j_per_k_and_mole_of_atoms": 45.6, "zero_point_energy_mev_per_atom": 21.0}, "vibrations": {"method": "Our sums over the same harmonic r²SCAN+rVV10 modes and Allen–Feldman diffusivities of our DFT code, with the cells pooled. A participation ratio is 1 where all atoms share a mode's energy equally.", "known_error": "They weren't checked against measurements. In four cells of various glasses, VASP's wavenumbers agreed within about 5 cm⁻¹ (root mean square). So small a cell describes the lowest band poorly, and overstates a localised mode's participation ratio.", "columns": ["per cent of the modes", "their mean diffusivity in mm²/s", "per cent of the conductivity at 300 K", "their mean participation ratio at Γ", "per cent of the infrared intensity at Γ, by the Born charges of cell 3"], "by_wavenumber_per_cm": {"0 to 20": [2.0, 0.612, 10.0, 0.31, 0.7], "20 to 40": [9.9, 0.3, 24.8, 0.44, 3.8], "40 to 60": [14.7, 0.216, 26.4, 0.49, 9.5], "60 to 80": [15.0, 0.164, 20.3, 0.48, 12.5], "80 to 100": [9.6, 0.099, 7.8, 0.35, 12.1], "100 to 120": [5.4, 0.047, 2.1, 0.2, 7.5], "120 to 140": [7.8, 0.045, 2.9, 0.22, 15.4], "140 to 160": [10.3, 0.036, 3.0, 0.2, 10.5], "160 to 180": [7.3, 0.023, 1.3, 0.15, 7.0], "180 to 200": [5.3, 0.013, 0.6, 0.08, 9.0], "200 to 220": [6.1, 0.012, 0.6, 0.08, 5.8], "220 to 240": [3.1, 0.005, 0.1, 0.05, 4.0], "240 to 260": [1.9, 0.003, 0.0, 0.05, 1.2], "260 to 280": [1.3, 0.001, 0.0, 0.04, 0.7], "280 to 300": [0.3, 0.002, 0.0, 0.03, 0.3]}}, "run_times": ["r²SCAN+rVV10 relaxation, perturbation theory and Allen–Feldman sums in our DFT code, 5 runs (100 atoms): 956 to 1,063 s each on 16 vCPUs (AMD EPYC).", "r²SCAN+rVV10 relaxation, perturbation theory with a field and Allen–Feldman sums in our DFT code (100 atoms): 2,628 s on 16 vCPUs (AMD EPYC)."]}